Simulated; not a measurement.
{"material": "amorphous SiO₂/largely crystalline HfO₂ with an oxide layer of 75% W and 25% Mo", "family": "dipole layers between amorphous silica and largely crystalline hafnia", "design": {"dopant": "W", "codopant": "Mo", "share": 25}, "added_cations_1e14_per_cm2": {"Mo": 1.81, "W": 5.44}, "method": "Learned potentials made this structure. NEP89 quenched the two films, and PET-MAD relaxed them, and then, with every mass set to 25 u, melted the middle of the stack at 5000 K, held it at 3200 K for 4.5 ps, cooled it to 1400 K in 9 ps and then to 100 K, and relaxed it. r²SCAN at 500 eV (PAW, Γ point, dipole correction) then relaxed it for up to 12 steps, towards 0.12 eV/Å. Atoms tagged 0 stayed where the potentials put them, and those tagged 2 moved as one body. The undoped stacks' and crystalline oxides' values were calculated beforehand in the DFT code, with the same PAW files. A threshold shift is the vacuum step of a blank, which is the same stack with a layer of HfO₂, less this stack's.", "check_against_measurements": "This method missed its check: for six elements, differences between mean shifts were 0.32 V off, where 0.25 was allowed and predicting no change gives 0.44. That supports a large change's direction, and not its size. The other quantities are unchecked. No measured shift was compared for Mo. No measured shift was compared for W.", "limits": "There is no silicon channel, gate metal or fixed charge, and the layer was put at the interface by hand. The potentials have no explicit long-range electrostatics. PET-MAD's energies favour large dipoles more than r²SCAN's do, so it probably exaggerates differences between layers. The slab's free faces can set its gap. The melt's height is fixed by an assumed volume for each oxide, which the added thickness mostly repeats.", "note": "This is one small glass. Its step scatters from glass to glass by 0.6 to 1.2 V, depending on the layer, so only the mean of many is a prediction. A state's shares are as the DFT code divides it among the atoms, and another division would give other shares.", "zero_of_the_shifts": "The blank only adds HfO₂ to HfO₂, which should shift nothing, yet its vacuum step lies 0.26 ± 0.05 V from that of the stack with no layer, for an unknown cause. So the zero of these shifts is unsure by about that much, and those from the blank were mostly more negative than the measured ones. This layer's mean shift is negative from the blank and positive from the stack with no layer, so the calculation doesn't show which way it moves a threshold.", "threshold_shift_of_all_cells_V": {"mean": -0.197, "standard_error": 0.074, "cells": 125, "mean_from_the_stack_with_no_layer": 0.069}, "r2SCAN": {"vacuum_step_hafnia_less_silica_eV": -0.327, "slab_gap_eV": 1.716, "highest_filled_state_shares": {"O": 0.95, "Si": 0.0, "Hf": 0.04, "W": 0.0, "Mo": 0.0}, "lowest_empty_state_shares": {"O": 0.38, "Si": 0.01, "Hf": 0.0, "W": 0.1, "Mo": 0.5}, "threshold_shift_V": -1.291, "largest_force_left_eV_per_angstrom": 0.079, "dopants": {"Mo": {"effective_coordination_number": 3.97, "oxygen_bond_angstrom": 1.785, "share_of_its_oxygens_on_Si": 0.33, "share_of_its_oxygens_on_Hf": 0.0}, "W": {"effective_coordination_number": 4.63, "oxygen_bond_angstrom": 1.841, "share_of_its_oxygens_on_Si": 0.08, "share_of_its_oxygens_on_Hf": 0.58}}, "Si_O_Si_bridges": 45, "oxygens_on_one_Si": 6, "O_O_bonds": 0}, "structure_from_the_learned_potentials": {"cell_angstrom": [10.5, 10.5, 31.0], "elements": "O O O O Si O Si O O O O O Si O O Si Si Si O Si Si O O O Si O Si O O Si O O O Si O O O O O Si Si O O Si O O O O O Si Si O O O O O O Si Si O Si O O O Si Si O O Si O O Si O O Hf Hf O O O O O O O O O Hf Hf O Hf O Hf Hf Hf Hf O O Hf O Hf O O O O O O O O Hf Hf O Hf Hf Hf O O O Hf O O O O O O Hf O Hf O O O O O O Hf Hf O O O Hf O O O O Hf Hf W O O O O W O O O O O Mo O O O O O W O O W O O O O O W O Mo O O W", "tags": "10110000110111101011100100001110110111110001000101110100000011100101001011211212112221121211122221221211121222221122222121121111121221211112221211111111111111111111111111111111", "positions_angstrom": [[5.886, 6.701, 9.848], [8.443, 6.073, 7.922], [6.757, 7.668, 12.181], [5.484, 10.453, 11.955], [9.724, 2.888, 8.404], [2.887, 0.908, 8.108], [4.263, 3.494, 7.076], [10.034, 6.24, 5.912], [0.813, 8.998, 10.26], [1.996, 10.359, 12.165], [4.219, 4.968, 6.409], [8.458, 6.328, 10.489], [3.504, 1.786, 9.314], [3.499, 6.286, 10.793], [2.706, 5.065, 12.928], [7.697, 0.242, 5.933], [1.758, 1.46, 11.911], [8.454, 5.959, 6.289], [8.109, 0.799, 11.796], [2.948, 3.711, 13.805], [3.13, 6.505, 12.343], [3.634, 6.554, 8.271], [2.22, 6.694, 6.106], [0.154, 1.62, 11.836], [1.938, 1.7, 7.022], [7.77, 4.581, 5.699], [6.352, 8.117, 6.193], [4.83, 7.526, 6.049], [7.427, 4.165, 9.594], [6.572, 1.134, 12.227], [8.624, 3.33, 11.737], [3.028, 2.708, 6.32], [8.919, 8.843, 9.102], [8.644, 5.247, 9.27], [8.655, 2.882, 7.216], [9.267, 1.876, 9.61], [2.013, 7.685, 12.356], [4.546, 3.35, 14.046], [2.475, 1.948, 10.543], [9.204, 1.881, 11.235], [7.491, 9.409, 8.576], [9.236, 10.458, 5.49], [0.541, 7.594, 8.007], [1.173, 8.982, 11.856], [6.641, 9.567, 5.461], [3.904, 3.24, 8.668], [10.012, 4.357, 9.038], [6.692, 9.718, 9.905], [6.643, 8.289, 7.776], [4.312, 7.096, 9.666], [7.155, 3.76, 11.167], [4.745, 0.861, 9.715], [7.672, 0.173, 7.568], [10.272, 8.905, 12.704], [0.144, 10.117, 7.775], [0.609, 8.67, 5.606], [5.844, 3.1, 6.905], [0.024, 8.908, 8.855], [0.727, 7.261, 6.407], [7.322, 1.73, 5.381], [6.931, 6.508, 11.071], [2.298, 2.418, 13.077], [4.242, 8.715, 10.05], [1.306, 0.767, 5.85], [0.179, 10.134, 6.144], [5.2, 9.991, 10.406], [0.671, 2.4, 7.822], [6.592, 5.11, 11.872], [3.73, 6.478, 6.673], [7.495, 7.1, 5.647], [6.511, 1.481, 13.819], [7.357, 3.101, 6.288], [4.868, 5.477, 21.945], [5.025, 9.993, 19.93], [7.344, 7.157, 25.191], [0.973, 3.764, 21.437], [10.311, 8.882, 21.966], [8.492, 1.908, 25.618], [7.294, 5.513, 21.676], [8.818, 3.659, 23.806], [7.388, 1.879, 21.746], [10.012, 3.644, 20.075], [3.242, 5.404, 25.616], [0.844, 3.655, 23.613], [0.805, 8.907, 25.571], [0.95, 0.128, 21.368], [1.841, 4.087, 17.123], [8.494, 8.906, 25.619], [6.113, 3.635, 21.473], [6.093, 3.66, 23.606], [3.324, 8.935, 19.534], [3.154, 2.219, 19.555], [1.032, 7.238, 21.57], [7.345, 3.658, 25.192], [3.248, 8.911, 25.615], [6.052, 8.909, 25.56], [4.684, 8.91, 24.085], [3.927, 0.915, 14.982], [9.936, 8.908, 24.096], [3.247, 1.908, 25.615], [4.732, 7.232, 20.012], [3.564, 3.658, 23.798], [2.344, 0.251, 19.743], [6.172, 0.835, 16.463], [7.257, 0.488, 19.573], [3.568, 7.158, 23.806], [4.595, 3.742, 20.076], [4.684, 1.91, 24.085], [7.347, 0.156, 25.192], [0.803, 1.909, 25.573], [9.935, 1.909, 24.098], [2.097, 3.656, 25.196], [6.067, 0.237, 21.53], [7.367, 4.101, 16.046], [8.817, 7.161, 23.8], [6.047, 5.408, 25.563], [2.097, 7.158, 25.196], [6.094, 7.156, 23.604], [0.846, 7.16, 23.612], [1.863, 8.766, 17.943], [3.567, 0.16, 23.799], [2.055, 2.085, 21.325], [8.788, 10.113, 14.851], [2.102, 0.157, 25.197], [7.981, 7.388, 14.406], [6.198, 7.284, 21.442], [10.082, 5.43, 21.981], [10.128, 1.81, 21.884], [4.88, 1.87, 21.918], [0.8, 5.412, 25.564], [4.929, 1.593, 18.636], [8.49, 5.41, 25.615], [4.681, 5.407, 24.087], [3.611, 5.492, 20.3], [6.051, 1.91, 25.559], [5.098, 8.913, 22.101], [2.184, 5.477, 21.732], [8.762, 5.364, 20.332], [9.695, 10.493, 19.988], [8.82, 0.158, 23.806], [0.846, 0.157, 23.616], [6.095, 0.157, 23.606], [8.732, 1.991, 20.281], [9.931, 5.411, 24.091], [0.744, 7.437, 18.328], [7.51, 9.17, 21.279], [5.776, 9.004, 14.55], [7.188, 9.167, 18.113], [2.318, 3.956, 15.246], [5.378, 4.962, 16.728], [2.127, 4.13, 19.531], [7.517, 3.68, 20.02], [2.255, 7.03, 19.555], [8.847, 5.253, 18.178], [6.163, 2.51, 11.421], [9.408, 8.63, 14.358], [2.383, 2.35, 17.738], [6.177, 5.399, 18.16], [0.046, 8.151, 15.518], [9.668, 8.444, 18.345], [5.059, 3.146, 16.564], [8.751, 3.815, 17.162], [4.454, 9.465, 17.651], [2.249, 8.863, 21.336], [6.093, 7.461, 13.978], [8.601, 2.303, 18.063], [5.707, 6.243, 15.402], [10.374, 3.71, 16.426], [4.43, 7.003, 13.202], [0.937, 6.076, 17.234], [5.74, 0.082, 18.13], [3.68, 5.262, 17.291], [5.259, 1.89, 15.12], [10.442, 6.701, 19.906], [7.885, 7.326, 19.934], [8.319, 9.163, 19.551]]}, "structure_after_r2SCAN": {"cell_angstrom": [10.5, 10.5, 31.0], "elements": "O O O O Si O Si O O O O O Si O O Si Si Si O Si Si O O O Si O Si O O Si O O O Si O O O O O Si Si O O Si O O O O O Si Si O O O O O O Si Si O Si O O O Si Si O O Si O O Si O O Hf Hf O O O O O O O O O Hf Hf O Hf O Hf Hf Hf Hf O O Hf O Hf O O O O O O O O Hf Hf O Hf Hf Hf O O O Hf O O O O O O Hf O Hf O O O O O O Hf Hf O O O Hf O O O O Hf Hf W O O O O W O O O O O Mo O O O O O W O O W O O O O O W O Mo O O W", "tags": "10110000110111101011100100001110110111110001000101110100000011100101001011211212112221121211122221221211121222221122222121121111121221211112221211111111111111111111111111111111", "positions_angstrom": [[5.875, 6.679, 9.843], [8.443, 6.073, 7.922], [6.731, 7.689, 12.156], [5.482, 10.467, 11.952], [9.724, 2.888, 8.404], [2.887, 0.908, 8.108], [4.263, 3.494, 7.076], [10.034, 6.24, 5.912], [0.794, 9.018, 10.266], [1.991, 10.388, 12.16], [4.219, 4.968, 6.409], [8.452, 6.328, 10.49], [3.501, 1.788, 9.318], [3.464, 6.319, 10.78], [2.656, 5.11, 12.901], [7.697, 0.242, 5.933], [1.746, 1.49, 11.915], [8.454, 5.959, 6.289], [8.093, 0.815, 11.807], [2.915, 3.768, 13.796], [3.089, 6.545, 12.327], [3.634, 6.554, 8.271], [2.22, 6.694, 6.106], [0.141, 1.631, 11.826], [1.938, 1.7, 7.022], [7.77, 4.581, 5.699], [6.352, 8.117, 6.193], [4.83, 7.526, 6.049], [7.418, 4.173, 9.58], [6.553, 1.165, 12.234], [8.612, 3.341, 11.72], [3.028, 2.708, 6.32], [8.918, 8.835, 9.09], [8.641, 5.249, 9.272], [8.655, 2.882, 7.216], [9.262, 1.878, 9.607], [1.96, 7.711, 12.346], [4.513, 3.437, 13.992], [2.473, 1.961, 10.544], [9.189, 1.888, 11.233], [7.491, 9.409, 8.576], [9.236, 10.458, 5.49], [0.541, 7.594, 8.007], [1.144, 9.023, 11.867], [6.641, 9.567, 5.461], [3.904, 3.24, 8.668], [10.012, 4.357, 9.038], [6.7, 9.732, 9.903], [6.643, 8.289, 7.776], [4.311, 7.1, 9.665], [7.142, 3.769, 11.155], [4.741, 0.862, 9.708], [7.672, 0.173, 7.568], [10.255, 8.983, 12.728], [0.144, 10.117, 7.775], [0.609, 8.67, 5.606], [5.844, 3.1, 6.905], [0.024, 8.908, 8.855], [0.727, 7.261, 6.407], [7.322, 1.73, 5.381], [6.921, 6.512, 11.071], [2.26, 2.465, 13.075], [4.259, 8.721, 10.034], [1.306, 0.767, 5.85], [0.179, 10.134, 6.144], [5.207, 9.999, 10.406], [0.671, 2.4, 7.822], [6.587, 5.114, 11.87], [3.73, 6.478, 6.673], [7.495, 7.1, 5.647], [6.472, 1.555, 13.804], [7.357, 3.101, 6.288], [4.647, 5.694, 21.901], [4.875, 10.15, 19.874], [7.104, 7.372, 25.142], [0.774, 3.988, 21.405], [10.084, 9.082, 21.899], [8.252, 2.122, 25.57], [7.072, 5.718, 21.625], [8.578, 3.873, 23.757], [7.17, 2.093, 21.718], [9.823, 3.85, 20.052], [3.002, 5.618, 25.567], [0.605, 3.869, 23.564], [0.566, 9.121, 25.522], [0.754, 0.335, 21.34], [1.749, 4.243, 17.097], [8.254, 9.12, 25.57], [5.916, 3.859, 21.428], [5.853, 3.874, 23.557], [3.134, 9.144, 19.516], [3.007, 2.43, 19.575], [0.813, 7.442, 21.534], [7.105, 3.872, 25.143], [3.008, 9.125, 25.566], [5.812, 9.123, 25.511], [4.444, 9.124, 24.037], [3.885, 1.011, 14.993], [9.696, 9.122, 24.048], [3.007, 2.122, 25.566], [4.554, 7.425, 19.948], [3.324, 3.872, 23.749], [2.205, 0.467, 19.752], [6.143, 1.014, 16.459], [7.095, 0.694, 19.542], [3.328, 7.372, 23.757], [4.428, 3.983, 20.013], [4.444, 2.124, 24.036], [7.108, 0.371, 25.143], [0.563, 2.123, 25.525], [9.695, 2.123, 24.049], [1.857, 3.87, 25.147], [5.859, 0.451, 21.492], [7.252, 4.23, 15.999], [8.577, 7.375, 23.752], [5.807, 5.623, 25.514], [1.857, 7.372, 25.148], [5.854, 7.37, 23.555], [0.606, 7.375, 23.563], [1.672, 8.972, 17.934], [3.327, 0.375, 23.75], [1.844, 2.31, 21.301], [8.738, 10.232, 14.838], [1.862, 0.372, 25.148], [7.92, 7.519, 14.394], [5.999, 7.507, 21.401], [9.859, 5.658, 21.93], [9.916, 2.001, 21.846], [4.638, 2.069, 21.813], [0.56, 5.626, 25.515], [4.801, 1.801, 18.623], [8.25, 5.625, 25.566], [4.441, 5.622, 24.039], [3.411, 5.712, 20.264], [5.811, 2.125, 25.51], [4.865, 9.121, 22.041], [1.973, 5.692, 21.695], [8.556, 5.573, 20.285], [9.518, 10.697, 19.936], [8.58, 0.372, 23.757], [0.606, 0.371, 23.568], [5.855, 0.371, 23.557], [8.535, 2.197, 20.263], [9.691, 5.625, 24.042], [0.568, 7.613, 18.27], [7.3, 9.375, 21.234], [5.69, 9.092, 14.504], [6.989, 9.332, 18.118], [2.279, 4.04, 15.227], [5.296, 5.081, 16.713], [1.956, 4.336, 19.481], [7.334, 3.883, 19.992], [2.068, 7.246, 19.52], [8.733, 5.402, 18.123], [6.153, 2.517, 11.384], [9.352, 8.741, 14.369], [2.275, 2.52, 17.739], [6.098, 5.519, 18.14], [-0.052, 8.262, 15.569], [9.481, 8.623, 18.297], [4.946, 3.272, 16.525], [8.662, 3.971, 17.105], [4.256, 9.73, 17.585], [2.029, 9.066, 21.295], [6.034, 7.541, 13.96], [8.477, 2.497, 18.05], [5.642, 6.377, 15.389], [10.303, 3.846, 16.402], [4.387, 7.076, 13.159], [0.847, 6.246, 17.19], [5.573, 0.279, 18.113], [3.604, 5.407, 17.26], [5.215, 1.993, 15.116], [10.278, 6.872, 19.837], [7.725, 7.517, 19.912], [8.153, 9.358, 19.524]]}, "run_times": ["melt and quench of 2 cells with the learned potential PET-MAD, 64 runs (176 atoms): 2,081 to 5,469 s each on 4 vCPUs (AMD EPYC, Intel Xeon).", "r²SCAN relaxation, 127 runs (176 atoms): 154 to 815 s each on 16 vCPUs (AMD EPYC, Intel Xeon).", "HSE06 single point, 4 runs (176 atoms): 682 to 804 s each on 16 vCPUs (AMD EPYC, Intel Xeon)."]}